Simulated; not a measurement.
{"formula": "Y2ZnIn3", "space_group": "Pmm2", "property": "relaxed structure and formation energy", "method": {"name": "r²SCAN", "program": "dft", "known_error": "On alloys and other crystals with few anions or none in our tests, it missed measured formation enthalpies by 0.05 eV per atom and volumes by 1.5% on average. Its competing phases and elements may have used any of our builds. Put on one zero, their energies agreed within 0.13 meV per atom in nine of ten, but about one magnetic run in fifty ended in another state."}, "notes": ["A learned potential took the relaxation's first steps, and DFT finished it. No distortion of lower symmetry was looked for, except any that an order of spins or orbitals brings, so the crystal may be unstable against one.", "The hull is built from a list of measured and predicted phases of these elements, in the same method. Most of those were relaxed by a learned potential and then loosely by DFT, which in a few left the potential's cell as it was.", "In our tests the cohesive energies of 22 transition metals missed by 0.4 eV per atom on average, and a compound carries its elements' errors in proportion.", "The states at the Fermi level are averaged over about 0.1 eV.", "A label such as Y1 counts that element's sites, in the structure's order.", "The formation energy is relative to hcp Y (ferromagnetic in r²SCAN, unlike the real metal; the moments lower that metal by about 40 meV per Y atom), hcp Zn and tetragonal In.", "Our list of phases has no other structure of this formula, so none was compared."], "values": {"formation_energy_eV_per_atom": -0.545, "energy_above_hull_meV_per_atom": 46, "cohesive_energy_eV_per_atom": 3.36, "band_gap_eV": 0.0, "states_at_fermi_level_per_eV_per_atom": 0.45, "unenhanced_sommerfeld_coefficient_mJ_per_K2_per_mol_of_atoms": 1.07, "density_g_per_cm3": 6.81, "volume_Å3_per_atom": 23.88, "magnetic_order": "none", "dimensions_of_bonding": 3, "is_polar": true, "nearest_neighbours_Å": {"Zn–In": 2.66, "In–In": 2.83, "Y–In": 3.19, "Y–Zn": 3.23}, "neighbours": {"Y1": "2 Zn at 3.23 Å, 10 In (4 at 3.31, 4 at 3.32 and 2 at 3.46 Å) and 2 Y at 3.65 Å", "Y2": "8 In (2 at 3.19, 4 at 3.26 and 2 at 3.35 Å), 4 Zn at 3.30 Å and 2 Y at 3.65 Å", "Zn": "3 In (1 at 2.66 and 2 at 2.68 Å) and 6 Y (2 at 3.23 and 4 at 3.30 Å)", "In1": "1 Zn at 2.66 Å, 2 In at 2.83 Å and 6 Y (4 at 3.26 and 2 at 3.46 Å)", "In2": "2 Zn at 2.68 Å, 1 In at 2.84 Å and 6 Y (2 at 3.19 and 4 at 3.32 Å)", "In3": "5 In (2 at 2.83, 1 at 2.84 and 2 at 3.65 Å) and 6 Y (4 at 3.31 and 2 at 3.35 Å)"}, "shortest_distances_of_other_pairs_Å": {"Zn–Zn": 3.65}, "lowest_mixture_of_other_formulas": [{"formula": "YZnIn", "space_group": "P6_3mc", "share_of_atoms": 0.5, "formation_energy_eV_per_atom": -0.593, "structure_is_by_analogy": true}, {"formula": "Y3In5", "space_group": "Pnma", "share_of_atoms": 0.333, "formation_energy_eV_per_atom": -0.621, "structure_is_from": "the Materials Project"}, {"formula": "YIn3", "space_group": "Pm-3m", "share_of_atoms": 0.167, "formation_energy_eV_per_atom": -0.528, "structure_is_from": "the Materials Project"}], "energy_above_that_mixture_meV_per_atom": 46}, "structure": {"cell": {"a": 3.65, "b": 4.751, "c": 8.261}, "sites": [["Y", "1a", 0, 0, 0], ["Y", "1b", 0, 0.5, 0.489], ["Zn", "1c", 0.5, 0, 0.3223], ["In", "1c", 0.5, 0, 0.6446], ["In", "1d", 0.5, 0.5, 0.173], ["In", "1d", 0.5, 0.5, 0.8297]], "relaxed_in": "r²SCAN", "before_relaxation": {"source": "a calculated one from the Alexandria database", "space_group": "Pmm2", "cell": {"a": 3.638, "b": 4.783, "c": 8.372}, "sites": [["Y", "1a", 0, 0, 0], ["Y", "1b", 0, 0.5, 0.4877], ["Zn", "1c", 0.5, 0, 0.3221], ["In", "1c", 0.5, 0, 0.6437], ["In", "1d", 0.5, 0.5, 0.1722], ["In", "1d", 0.5, 0.5, 0.8293]]}}, "notes_on_the_results": {"notes": ["No lower state came from starting with parallel or opposed spins."]}, "run_times": {"relaxation_and_ground_state": ["The learned potential PET-MAD, first guess at the structure, which DFT may not use (6 atoms): 11 s on 4 vCPUs (AMD EPYC).", "r²SCAN single point, 12 runs: from 10 s (6 atoms, 210 k-points, light settings) to 69 s (12 atoms, 120 k-points, spin-polarised, light settings) on 4 vCPUs (Intel Xeon), summing to 4.5 min.", "r²SCAN single point, 2 runs (12 atoms, spin-polarised, light settings): 11 s (128 k-points) and 26 s (126 k-points) on 16 vCPUs (Intel Xeon).", "r²SCAN relaxation (6 atoms, 240 k-points, 5 steps): 18 s on 4 vCPUs (Intel Xeon).", "r²SCAN relaxation (6 atoms, 630 k-points, 4 steps): 18 s on 16 vCPUs (Intel Xeon).", "r²SCAN single point with band energies (6 atoms, 288 k-points, bands at 286 k-points): 11 s on 16 vCPUs (Intel Xeon).", "Together these used 38 vCPU-minutes."]}}